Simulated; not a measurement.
{"step": "TiF2* → TiF* + F*", "face": "C54-TiSi₂(111)", "about": "Part of a network of reactions for the thermal atomic layer deposition of TiSi2 on itself. The slab was cut from the crystal at rev-vdW-DF2's lattice (a = 4.805, b = 8.267, c = 8.541 Å), and is 6.9 Å thick, with its lowest 42% of atoms held and Si outermost. In rev-vdW-DF2 it had the lowest surface energy of 26 endings of 9 low-index faces that aren't polar, each in its smallest cell, at chemical potentials midway between those of the film's equilibria with its two neighbouring solids. In rev-vdW-DF2's tests of this slab with Cl, CO and an adatom, a finer k-mesh than the energies' moved an energy of adsorption by up to 0.01 eV (1.1%), a wider cell (where the site was the same) by 0.006 eV (0.5%), and more held layers by 0.04 eV (3.5%), where the percentages are of those energies' mean size. The film is taken to be this form of the crystal, though it may grow in another, or be amorphous.", "method": "Plane-wave PAW DFT in our DFT code. rev-vdW-DF2 made the structures and vibrations, from starts that learned potentials proposed, and r²SCAN+rVV10, optB88-vdW and RPBE are single points on those structures. optB88-vdW is close kin to rev-vdW-DF2, so their agreement shows little, and RPBE has no dispersion, so it binds large fragments too weakly. A star marks what is adsorbed. Each fragment is alone in its cell on a clean face, where a film that grows is crowded and rough. Energies are electronic, with no zero-point energy unless they say so. The slab is Ti24Si48, with its lowest 30 atoms held, in a cell of 1.36 nm² by 22.5 Å, with a dipole correction. Its k-mesh is 2×2 shifted for structures and 3×3 for energies, which are extrapolated from a Gaussian smearing of 0.2 eV. Each energy had a search for lower electronic states. rev-vdW-DF2's also tested for a magnet, and the other methods have spin only where it found one. Wavenumbers are with the slab held still, so by the reduced mass the stretch of a bond to one of its atoms is too low, by up to about half where that atom is much the lighter. Reactants and products are each at their lowest found, and apart, from runs that aren't among those timed here. Atoms count as bonded within 1.22 times the sum of their covalent radii plus 0.1 Å, and hollows of different stacking aren't told apart.", "search": "The learned potential PET-MAD began 18 scans and 40 guesses with the bonds half made, and refined the lowest, which it also tried at 24 other places. Another learned potential climbed from 32 copies of the lowest tops. DFT tried 2 of the lowest paths, and a lower one may exist. Moves between sites and conformers are taken to be faster than the step. One calculator jumped between all these structures, which is the likely cause of any warning on its trajectory's energy.", "known_errors": ["Against 15 barriers of small molecules on Ru, Rh, Ir and NiAl, derived from measurements (three are those of functionals that match molecular beams, one of them RPBE), the mean absolute error was 0.41 eV (46% of the mean size) in rev-vdW-DF2, 0.50 (55%) in r²SCAN+rVV10, 0.35 (39%) in optB88-vdW and 0.16 (18%) in RPBE. On average rev-vdW-DF2 put the 7 from the gas 0.56 eV (77%) too low, the 5 splittings on the surface 0.29 eV (31%) too low and the 3 recombinations 0.28 eV (22%) too high. In rev-vdW-DF2, 29 differences between them of over 0.2 eV (0.87 on average) were 58% off, and 86% had the right sign. So rev-vdW-DF2 missed our pass mark (0.2 eV and 25%, with differences under 50% off and 85% right in sign). RPBE met it. Trends between faces are barely tested. No measured case had a halogen, a precursor or a large ligand, or was on Mo or a silicide.", "In all 26 whole reactions that were checked against tabulated enthalpies (of metal halides, carbonyls and RuO₄), all four methods put the way from the gaseous precursor to the film too far uphill, by a mean 1.6 to 1.9 eV a molecule (47% to 57% of the mean size). Their spread doesn't show this error, and how it's shared among the steps is unknown.", "A random 162 steps were searched again on PET-MAD alone, about three times as hard and from another seed. In rev-vdW-DF2 its top was over 0.1 eV lower (about 14% of a typical barrier) in 24, and that much higher in 11. Only 10 of the lower ones were converged saddles that lead to the products, and those were at most 0.5 eV lower.", "As a test of the program alone, VASP made r²SCAN+rVV10 single points on the same structures for 1099 steps of smaller fragments without spin. Its barriers differed from our DFT code's by a mean 0.004 eV (0.6% of their mean size), and by at most 0.03."], "outcome": "The top is a saddle that was converged on DFT's forces, with a negative curvature along its mode. DFT relaxations from its two sides gave the structures before and after it. Those could stop at 0.05 eV/Å, so either may be a shelf and no true minimum.", "top_above_the_reactants_eV": {"rev-vdW-DF2": 0.35, "r²SCAN+rVV10": 0.41, "optB88-vdW": 0.35, "RPBE": 0.34, "range": "0.07 eV, 19% of their mean size (0.06 eV without RPBE)"}, "reaction_energy_eV": {"rev-vdW-DF2": 0.03, "r²SCAN+rVV10": 0.07, "optB88-vdW": 0.03, "RPBE": -0.03, "range": "0.10 eV, of values near zero (0.04 eV without RPBE)", "signs": "too near zero to tell"}, "rates": {"about": "By transition-state theory, at kT/h over the highest in free energy of the top and the two sides, with no tunnelling, diffusion or count of equivalent paths. Where two fragments meet, a constant is per site, and is to be multiplied by both coverages. The adsorbate's atoms vibrate harmonically on a rigid slab, with imaginary modes and those under 50 cm⁻¹ raised to that, which understates the entropy of what is loosely bound.", "°C": [200, 300, 400], "forward": {"rev-vdW-DF2_zero_point_change_to_the_top_eV": -0.01, "rev-vdW-DF2_prefactor_over_the_top_at_300_°C_per_s": "1.2e+12", "log10_rate_constant_per_s": {"rev-vdW-DF2": [8.4, 9.1, 9.5], "r²SCAN+rVV10": [7.8, 8.6, 9.1], "optB88-vdW": [8.5, 9.1, 9.6], "RPBE": [8.5, 9.2, 9.6], "range": [0.7, 0.6, 0.5], "range_without_RPBE": [0.7, 0.5, 0.5]}}, "backward": {"rev-vdW-DF2_zero_point_change_to_the_top_eV": -0.01, "rev-vdW-DF2_prefactor_over_the_top_at_300_°C_per_s": "2.2e+12", "log10_rate_constant_per_s": {"rev-vdW-DF2": [9.0, 9.6, 10.0], "r²SCAN+rVV10": [8.8, 9.5, 9.9], "optB88-vdW": [9.0, 9.6, 10.0], "RPBE": [8.5, 9.2, 9.6], "range": [0.5, 0.4, 0.4], "range_without_RPBE": [0.2, 0.1, 0.1]}}}, "in_rev-vdW-DF2": {"apart": {"TiF2*": "Ti to 4 Si and 1 Ti", "TiF*": "Ti to 4 Si and 2 Ti", "F*": "F to 1 Si"}, "along_the_path": {"before": {"eV_against_the_top_on_the_structures_mesh": -0.15, "parting_Ti1–F2_Å": 2.08, "bonded": "Ti to 4 Si and 2 Ti; F to 1 Si"}, "top": {"eV_against_the_top_on_the_structures_mesh": 0.0, "parting_Ti1–F2_Å": 2.78, "bonded": "Ti to 4 Si and 2 Ti; F to 1 Si"}, "after": {"eV_against_the_top_on_the_structures_mesh": -0.12, "parting_Ti1–F2_Å": 3.53, "bonded": "Ti to 4 Si and 1 Ti; F to 1 Si"}}, "at_the_top": {"bonds_to_the_slab_Å": {"Ti1–Si(s)": [2.6, 2.67, 2.74, 2.75], "Ti1–Ti(s)": [2.76, 3.31], "F2–Si(s)": [1.67]}, "own_bonds_Å": {"Ti1–F3": 1.78}, "bader_charge_e": -0.08, "bader_charges_e": {"Ti1": 1.42, "F2": -0.87, "F3": -0.62}, "work_function_eV": {"clean": 4.68, "with_it": 5.18}, "d_band_centre_of_the_bonded_atoms_when_clean_eV": 1.08, "largest_move_of_a_slab_atom_Å": 0.3, "wavenumbers_cm-1": "57i 68 109 123 153 186 192 551 683", "structure_Å": "Ti1 0.00 0.00 0.79; F2 -2.03 1.54 1.92; F3 0.34 -0.16 2.54; Ti(s) -0.24 0.12 -1.95; Ti(s) 2.71 -0.58 -1.01; Si(s) -1.21 -2.07 -0.56; Si(s) 1.53 1.68 -0.48; Si(s) 1.13 -2.29 0.04; Si(s) -2.09 1.68 0.26"}}, "run_times": ["a search for a fragment's poses with the learned potential PET-MAD (75 atoms): 373 s on 16 vCPUs (AMD EPYC).", "a search for a step's saddles with the learned potential PET-MAD (75 atoms): 1,027 s on 16 vCPUs (AMD EPYC).", "rev-vdW-DF2 search for a saddle and its ends in our DFT code, with the learned potential PET-MAD choosing the steps (75 atoms): 398 s on 16 vCPUs (AMD EPYC).", "rev-vdW-DF2 relaxation of a slab in our DFT code (72 atoms): 25 s on 16 vCPUs (AMD EPYC).", "rev-vdW-DF2 single point on a slab in our DFT code, with a search for lower electronic states, 3 runs (72 to 75 atoms): 15 to 227 s each on 16 vCPUs (AMD EPYC).", "r²SCAN+rVV10 single point on a slab in our DFT code, with a search for lower electronic states, 2 runs (72 to 75 atoms): 68 to 131 s each on 16 vCPUs (AMD EPYC).", "optB88-vdW single point on a slab in our DFT code, with a search for lower electronic states, 2 runs (72 to 75 atoms): 23 to 46 s each on 16 vCPUs (AMD EPYC).", "RPBE single point on a slab in our DFT code, with a search for lower electronic states, 2 runs (72 to 75 atoms): 30 to 31 s each on 16 vCPUs (AMD EPYC).", "searches for saddles and their ends with a learned potential, and not DFT (75 atoms): 23 s on one shared H100.", "rev-vdW-DF2 force constants of an adsorbate by finite differences in our DFT code (75 atoms): 265 s on 16 vCPUs (AMD EPYC)."]}